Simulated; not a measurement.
{"formula": "RuZn2Al", "space_group": "Immm", "property": "plasma frequency and Fermi velocity", "method": {"name": "r²SCAN", "program": "The DFT code and BoltzTraP2 26.3.1", "known_error": "In our tests on 28 metals, its plasma frequencies missed the measured ones by 13% in the median and were mostly too high, most of all in the magnets Fe and FeSn, at 1.7 and 2.6 times the measured."}, "notes": ["BoltzTraP2 interpolated the bands from 598 irreducible k-points. The sums over the Fermi surface are at 300 K, without spin–orbit coupling. The plasma frequency is Drude's, unscreened. All electrons are taken to have one mean free path λ, which isn't calculated. Correlations that make electrons heavier are left out."], "values": {"plasma_frequency_eV": 4.23, "rms_fermi_velocity_1e5_m_per_s": 7.75, "resistivity_times_mean_free_path_1e-16_ohm_m2": 21.7, "lowest_plasma_frequency_eV": 2.96, "highest_plasma_frequency_eV": 5.95, "resistivity_times_mean_free_path_along_best_axis_1e-16_ohm_m2": 11.4, "resistivity_times_mean_free_path_along_worst_axis_1e-16_ohm_m2": 43.9}, "structure": {"cell": {"a": 3.19, "b": 3.951, "c": 8.571}, "sites": [["Ru", "2a", 0, 0, 0], ["Zn", "4j", 0.5, 0, 0.247], ["Al", "2c", 0.5, 0.5, 0]], "relaxed_in": "r²SCAN", "starting_structure": "a calculated one from the Alexandria database"}, "ground_state": {"method": "r²SCAN", "program": "dft", "energy_above_hull_meV_per_atom": 56, "magnetic_order": "none"}, "notes_on_the_results": {"notes": ["The plasma frequency is 5.95 eV along b, 3.06 along c and 2.96 along a, with a root mean square of 4.23. On their own k-mesh, these sums have 0.15 states per eV and atom at the Fermi level.", "The resistivity times λ is 11.4 × 10⁻¹⁶ Ω m² along b, 36.3 along c and 43.9 along a, with a harmonic mean of 21.7."]}, "run_times": {"this_property": ["r²SCAN single point with band energies, 3 runs (4 atoms, 864 k-points): from 4 s (bands at 221 k-points) to 11 s (bands at 320 k-points) on 4 vCPUs (AMD EPYC), summing to 21 s.", "BoltzTraP2, band interpolation and Boltzmann transport, 2 runs (4 atoms): 5 s (2 bands, 221 irreducible k-points) and 8 s (3 bands, 598 irreducible k-points) on 4 vCPUs (AMD EPYC).", "Together these used 2.3 vCPU-minutes."]}}